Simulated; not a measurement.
{"property": "adsorption energy", "adsorbate": "SiI4", "adsorbate_name": "silicon tetraiodide", "adsorbate_formula": "I4Si", "surface": "bare TiN(100)", "series": ["Adsorption of the compounds SiX4 on bare TiN(100), changing the ligands", "Adsorption of the compounds MI4 on bare TiN(100), changing the central atom M", "Adsorption of SiI4 on the metals, nitrides and oxides that meet in selective deposition, changing the surface"], "definition": "The energy of the slab with one adsorbate, less those of the relaxed clean slab and the free adsorbate, so that a negative one means binding. It has no zero-point, thermal or spin–orbit term.", "method": "Plane-wave PAW DFT, with a dipole correction and Gaussian smearing of 0.2 eV, extrapolated to none. r²SCAN+rVV10 relaxed the slabs at a cutoff of 570 eV with a shifted 2×2 mesh, and their energies are single points with a Γ-centred 3×3 mesh. rev-vdW-DF2 and vdW-DF2 each relaxed the lowest structure and its references again, with no search of its own (so a looser form may be lower in it) and with the slab scaled to its own lattice, at 510 eV (570 for vdW-DF2). The free adsorbate is in a box, at Γ with 0.01 eV of smearing. The DFT code's cutoffs are the middle of a smooth edge, and its single points have its search for lower electronic states. The slab's runs have no spin.", "slab": "The slab was cut from the bulk crystal, with 4 atomic layers. The lowest 2 are held at the bulk's places. Its cell has 52 Ti and 52 N, and one adsorbate on one side, which is 0.86 per nm².", "search": "The learned potential PET-MAD with D3 and another learned potential proposed poses from 208 starts and 48 further moves. DFT took a few steps in 10 trials, and went on to relax 4. The search was for the whole molecule, and didn't look for its reactions, whose products may lie much lower. Starts were put in contact, so a barrier may lie between the gas and a structure here.", "known_errors": "Against 5 measured energies of small molecules on RuO₂, IrO₂ and TiN, r²SCAN+rVV10 failed our check. It missed them by 0.47 eV on average (41% of their mean), mostly binding too strongly. The other methods' errors in the energies were 31% in rev-vdW-DF2, 17% in vdW-DF2 and 36% in RPBE. None of those adsorbates had I or Si. Against the RPA on its own structures, on Cu, Ru, Mo and TiN, r²SCAN+rVV10 bound molecules more strongly by 0.42 eV on average (44%, in 38 cases), and atoms and radicals by 0.45 eV (12%, in 17). rev-vdW-DF2 did so by 21% and 13%. In 70 random cases, two searches that were at least as thorough as this one differed by over 0.05 eV in five (by up to 1.2 eV, or about 50%), and in a sixth only one of them found a minimum with the molecule whole. So a lower structure is missed in a few per cent or more. In 25 cases, 1.3 to 2 times the area moved the energy by 0.02 eV on average (1%), and 0.19 at most. On ten metallic faces two more held layers moved CO's and O's energies by 0.06 eV on average (2%), and by 0.13 at most. ", "doubts": ["Some of these results are doubtful; see the notes after them."], "adsorption_energy_eV": {"r²SCAN+rVV10": -3.56, "rev-vdW-DF2": -3.17, "vdW-DF2": null}, "why_null": {"vdW-DF2": "It didn't keep this form in that functional. It is split into Si (bonded to the surface's Ti) and 4 × I (bonded to the surface's Ti). Within the adsorbate 4 I–Si bonds opened."}, "agreement": "The 2 functionals agree on the sign. They span 0.39 eV, or 11% of r²SCAN+rVV10's value.", "lower_product_from_another_start": {"about": "So in r²SCAN+rVV10 the whole adsorbate is at best metastable. The barrier to this wasn't calculated and may be high, and other products may lie lower.", "binding": "It is split into I3Si (bonded to the surface's Ti) and I (bonded to the surface's Ti). Within the adsorbate 1 I–Si bond opened.", "energy_from_the_same_zero_eV": {"r²SCAN+rVV10": -3.66, "rev-vdW-DF2": -3.22, "vdW-DF2": -3.17}}, "in_r²SCAN+rVV10": {"geometry": {"about": "A bond here is a distance within 0.4 Å of the sum of two covalent radii, or 0.3 Å with H.", "binding": "4 of its I are each bonded to 1 Ti of the surface; its Si is bonded to 1 Ti of the surface.", "bonds_to_the_surface": {"adsorbate I (which had bonds to 1 Si) to surface Ti (which had 5 N among its neighbours)": {"ang": [2.85, 2.85, 2.85, 2.85], "bond_index_ICOBI": [0.5, 0.5, 0.5, 0.49]}, "adsorbate Si (which had bonds to 4 I) to surface Ti (which had 5 N among its neighbours)": {"ang": [2.68], "bond_index_ICOBI": [0.44]}}, "height_of_its_lowest_Si_over_the_outermost_N_and_Ti_ang": 2.66, "its_most_changed_bonds_free_and_adsorbed_ang": {"I–Si": [[2.438, 2.918], [2.438, 2.918], [2.438, 2.917], [2.438, 2.917]]}, "largest_move_in_the_slab_but_for_H_ang": {"Ti": 0.14}, "shortest_distance_to_its_periodic_images_ang": 6.74}, "parts_of_the_energy_eV": {"straining_the_slab": 1.11, "straining_the_adsorbate": 4.37, "joining_the_two_in_those_shapes": -9.04}, "rVV10's_term_within_the_whole_eV": -0.9, "bader_charges_e": {"net_on_the_adsorbate's_atoms": -1.63, "at_its_closest_bonds_before_and_after": {"adsorbate I (which had bonds to 1 Si)": [-0.51, -0.51], "adsorbate Si (which had bonds to 4 I)": [2.04, 0.41], "surface Ti (which had 5 N among its neighbours)": [1.84, 1.9]}}, "dipole_of_the_free_adsorbate_debye": 0.02, "work_function_clean_and_covered_eV": [2.78, 4.88], "d_band_centre_of_the_clean_site_from_the_fermi_level_eV": {"Ti": 0.83}, "vibrations": {"about": "Harmonic and unscaled. The slab is fixed but for atoms bonded to the adsorbate (unless 6.5 or more times as heavy as their partner), so some modes are partly the slab's. The zero-point change is with all of it fixed. The adsorbed list has only modes with over 12% of their kinetic energy on the adsorbate, so it may lack the I–Ti stretching against the surface, in which mostly the slab's lighter atom moves. Modes against the surface are rough, and those under 100 cm⁻¹ aren't listed.", "free_per_cm": [404, 402, 402, 168], "adsorbed_per_cm": [333, 197, 112, 112], "change_of_zero_point_energy_on_adsorption_eV": -0.03}, "other_relaxed_structures": [{"binding": "3 of its I are each bonded to 1 Ti of the surface; its Si is bonded to 1 Ti of the surface.", "closest_bonds": ["adsorbate I (which had bonds to 1 Si) to surface Ti (which had 5 N among its neighbours), 2.83 Å", "adsorbate I (which had bonds to 1 Si) to surface Ti (which had 5 N among its neighbours), 2.83 Å"], "energy_from_the_same_zero_eV": -3.47}], "structure": {"about": "In Å, from the slab's nearest atom, with z along the outward normal.", "cell_ang": [[10.77, 0.0, 0.0], [0.0, 10.77, 0.0], [0.0, 0.0, 27.0]], "adsorbate": ["Si 0.00 0.00 2.68", "I 2.42 -1.60 2.94", "I -2.43 1.61 2.94", "I 1.61 2.42 2.94", "I -1.61 -2.42 2.94"], "nearest_atoms_of_the_slab": ["Ti 0.00 0.00 0.00", "Ti -2.48 1.66 0.09", "Ti 1.66 2.48 0.09", "Ti -1.66 -2.48 0.09", "Ti 2.48 -1.66 0.09", "N -0.42 2.08 0.02", "N -2.08 -0.42 0.02", "N 2.08 0.42 0.02", "N 0.42 -2.08 0.02", "N -4.57 1.24 0.05", "N 1.24 4.57 0.05", "N -1.24 -4.57 0.05", "N 4.57 -1.24 0.06", "N -2.90 3.74 0.06", "N 3.74 2.90 0.06", "N -3.74 -2.90 0.06", "N 2.90 -3.74 0.06"]}}, "as_the_other_functionals_relaxed_it": {"rev-vdW-DF2": {"lattice_longer_by_percent": 0.1, "bond_from_its_I_to_Ti_ang": 2.86}}, "orbital_levels_from_the_vacuum_eV": {"about": "An empty level within 1.2 eV of the vacuum is left out.", "r²SCAN+rVV10": {"free_adsorbate": {"highest_filled": -6.88, "lowest_empty": -3.25}}}, "notes_on_the_results": {"doubts": ["It counts as whole, but has 4 I–Si bonds stretched by over 18%, and so has gone part of the way to a reaction."]}, "runs_below": "They are those on the slab with its adsorbate, and any that ran out of memory. The references' had like inputs, and are left out with their warnings. The first steps were stopped after six on purpose, which the DFT code can call a failure.", "run_times": ["relaxations with a learned potential, and not DFT (109 atoms): 29 s on one shared H100.", "search for poses with the learned potential PET-MAD-S 1.6.0 and D3 (109 atoms): 860 s on 16 vCPUs (AMD EPYC).", "r²SCAN+rVV10 first steps from several poses in the DFT code, 3 runs (109 atoms): 325 to 1,158 s each on 8 vCPUs (AMD EPYC).", "r²SCAN+rVV10 relaxation, 2 runs (109 atoms): 257 to 342 s each on 8 vCPUs (AMD EPYC, Intel Xeon).", "r²SCAN+rVV10 forces at displaced structures, for vibrations, in the DFT code (109 atoms): 7,014 s on 8 vCPUs (Intel Xeon).", "r²SCAN+rVV10 single point, 3 runs (109 atoms): 264 to 788 s each on 16 vCPUs (AMD EPYC, Intel Xeon).", "run in the DFT code that needed more memory: 362 s on 8 vCPUs (AMD EPYC).", "rev-vdW-DF2 relaxation, 2 runs (109 atoms): 132 to 133 s each on 8 vCPUs (AMD EPYC).", "rev-vdW-DF2 single point, 2 runs (109 atoms): 72 to 129 s each on 16 vCPUs (AMD EPYC, Intel Xeon).", "vdW-DF2 relaxation, 2 runs (109 atoms): 185 to 201 s each on 8 vCPUs (AMD EPYC).", "vdW-DF2 single point, 2 runs (109 atoms): 81 to 105 s each on 16 vCPUs (AMD EPYC)."]}